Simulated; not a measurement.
{"formula": "PdCuAgAu", "space_group": "P4mm", "property": "Bader charges", "method": {"name": "r²SCAN, with Bader's analysis of the density", "program": "our DFT code", "known_error": "In our tests on over 100 crystals, our DFT code's and VASP's mean charges of an element differed by 0.01 e in the median, and by about 0.3 e at most, in perchlorates, where our DFT code's match a calculation with all the electrons."}, "notes": ["A Bader charge is not an oxidation state: in a salt it's usually smaller, and in an alloy it also counts how the atoms share the space.", "Our own script averages the atoms' charges, and gives any maximum of the density on a bond between two like atoms of a non-metal or metalloid to those atoms.", "Electrons between the atoms, as in an electride, count as an atom's unless the density has a maximum there.", "The values leave out spin–orbit coupling."], "structure": {"cell": {"a": 2.896, "c": 7.281}, "sites": [["Pd", "1a", 0, 0, 0], ["Cu", "1b", 0.5, 0.5, 0.2154], ["Ag", "1b", 0.5, 0.5, 0.7335], ["Au", "1a", 0, 0, 0.4486]], "relaxed_in": "r²SCAN", "starting_structure": "a calculated one from the Alexandria database"}, "values": {"mean_charges_e": {"Pd": -0.22, "Cu": 0.32, "Ag": 0.16, "Au": -0.26}, "mean_basin_volumes_Å3": {"Pd": 16.2, "Cu": 10.8, "Ag": 15.8, "Au": 18.3}}, "ground_state": {"method": "r²SCAN", "program": "our DFT code", "energy_above_hull_meV_per_atom": 31, "magnetic_order": "none"}, "run_times": {"this_property": ["Our DFT code, r²SCAN single point with Bader charges (4 atoms, 3,468 k-points): 37 s on 4 vCPUs (AMD EPYC)."]}}